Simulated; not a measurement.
{"property": "energy of a planar fault in a random alloy", "host": "Au", "host_structure": "fcc", "alloy": "Au(1−x)Ni(x) at x = 0.083", "fault": "intrinsic stacking fault on (1 1 1)", "series": ["The intrinsic stacking fault on (1 1 1) in fcc Au(1−x)Ni(x)", "The intrinsic stacking fault on (1 1 1) in fcc Au with a guest on a twelfth of the sites of Au"], "definition": "The energy is the excess over the same cell before it slips, for each unit of area. It's the mean over six planes, each slipped in turn, with no atoms changing places, and so with no segregation. The alloy is taken as random, in the host's structure, and needn't be stable so.", "method": "r²SCAN, with plane waves and PAW, in a leaning periodic cell of 72 atoms with no vacuum, and one fault in its 14 Å. The cell is a special quasirandom one of our own making, with as many guests in each plane, annealed so that their pairs, and the changes in those on slipping, are near a random alloy's. Its volume and atoms were relaxed. After each slip the atoms and the cell's height relaxed again. The plane waves faded out smoothly about a cutoff of 480 eV, with Gaussian smearing of 0.2 eV, and energies are taken to zero width. It was relaxed on 3×3×2 k-points, and its energy is on 5×5×4. The DFT code's search for lower electronic states ran on each final structure, on the coarser mesh, and included magnetic ones. PBEsol and RPBE repeated every slip as single points on r²SCAN's structures, at 360 and 360 eV. The structures were scaled by 0.990 for PBEsol and 1.018 for RPBE, which brings the pure host to that functional's own volume. There is no spin–orbit coupling, and no vibration or temperature. r²SCAN took 3 such cells, from different seeds, and the energy is their mean. The other methods took the first alone, and add r²SCAN's change from that to the mean. The details below are the first's.", "known_errors": "The changes from the pure host missed their check against six measured alloys, of Cu, Ag, Ni and Ge. All fell, as measured, but five fell too far, and the median error was 91% (19 mJ/m²). In Cu that can take the energy below zero, where the measured ones stay positive. The one semiconductor was GeSi, whose measured change is within its own error. Real alloys needn't be random. Denser k-meshes moved three metallic alloys' energies by about 2 mJ/m² or less, which is up to a third of a small one. Six pure metals in this short cell were within 3 mJ/m² of their own records, which is 16% for Ag. Dilute cells from different seeds can be alike, and then understate the error. ", "fault_energy_mJ_per_m2": {"r2SCAN": 48.5, "PBEsol": 49.5, "RPBE": 38.9}, "agreement": "The methods agree on the sign. They span 10.6, or 23% of their mean size.", "by_cell_r2SCAN_mJ_per_m2": [48.5, 48.6, 48.5], "by_slip_mJ_per_m2": {"r2SCAN": [49.0, 45.0, 42.6, 53.5, 49.0, 52.1], "PBEsol": [49.7, 43.8, 43.8, 56.8, 49.8, 52.9], "RPBE": [39.3, 35.0, 33.9, 43.7, 39.2, 42.0]}, "standard_deviation_of_single_slips_r2SCAN_mJ_per_m2": 4.1, "at_the_fault_r2SCAN": {"on_the_coarser_mesh_mJ_per_m2": 76.1, "expansion_along_the_normal_ang": 0.05, "bonds_across_a_plane": {"Au–Au": {"count": 30.3, "mean_ang": 2.921}, "Au–Ni": {"count": 5.3, "mean_ang": 2.849}, "Ni–Ni": {"count": 0.3, "mean_ang": 2.937}}}, "before_the_slip_r2SCAN": {"a_ang": 4.081, "a_over_the_host's": 0.9894, "bonds_in_the_cell": {"Au–Au": {"count": 362.0, "mean_ang": 2.899}, "Au–Ni": {"count": 68.0, "mean_ang": 2.821}, "Ni–Ni": {"count": 2.0, "mean_ang": 2.882}}, "mean_bader_charges_e": {"Au": -0.03, "Ni": 0.37}, "cell_ang": [[8.657, -4.998, 0.0], [0.0, 9.996, 0.0], [0.0, 0.0, 14.136]], "atoms_ang": ["Au 1.438 0.834 1.165", "Au 2.946 3.220 1.095", "Ni 4.327 0.832 1.169", "Au 5.701 3.212 1.107", "Au 7.228 0.833 1.159", "Au -0.007 8.334 1.181", "Au 1.485 5.827 1.179", "Au 2.950 -1.564 1.266", "Au 4.320 5.812 1.181", "Au 5.706 -1.543 1.256", "Au 7.170 -4.165 1.179", "Au 0.016 3.340 1.184", "Au 2.956 1.546 3.444", "Au 4.300 4.150 3.571", "Au 5.702 1.554 3.453", "Au 7.162 4.138 3.519", "Au -0.025 6.653 3.548", "Au 1.481 -0.878 3.562", "Au 2.911 6.659 3.577", "Ni 4.331 -0.840 3.526", "Au 5.750 -3.279 3.533", "Au 7.209 -0.854 3.560", "Au 0.025 1.648 3.541", "Au 1.503 4.158 3.561", "Au 0.020 -0.023 5.876", "Au 1.515 2.542 5.882", "Au 2.930 -0.017 5.838", "Au 4.323 2.563 5.930", "Au 5.742 -0.032 5.825", "Au 7.154 2.498 5.912", "Au 0.056 4.981 5.913", "Au 1.468 7.414 5.925", "Ni 2.892 4.996 5.892", "Au 4.313 -2.527 5.864", "Au 5.720 4.974 5.913", "Au 7.249 -2.520 5.926", "Au 1.453 0.831 8.230", "Au 2.909 3.367 8.252", "Au 4.346 0.909 8.244", "Ni 5.757 3.335 8.251", "Au 7.162 0.890 8.239", "Au -0.048 8.312 8.238", "Au 1.478 5.781 8.256", "Au 2.893 -1.658 8.261", "Au 4.334 5.773 8.194", "Au 5.771 -1.653 8.246", "Au 7.180 -4.216 8.240", "Au 0.028 3.354 8.314", "Au 2.871 1.741 10.643", "Au 4.303 4.136 10.577", "Au 5.735 1.716 10.606", "Au 7.182 4.154 10.532", "Au 0.049 6.616 10.591", "Au 1.448 -0.815 10.622", "Au 2.871 6.603 10.605", "Au 4.322 -0.809 10.626", "Au 5.758 -3.318 10.614", "Au 7.240 -0.801 10.625", "Au 0.012 1.726 10.601", "Ni 1.451 4.173 10.583", "Au -0.020 0.032 12.937", "Au 1.453 2.552 12.897", "Au 2.947 0.132 13.036", "Ni 4.332 2.493 12.960", "Au 5.711 0.121 13.024", "Au 7.197 2.516 12.913", "Au 0.040 5.005 12.911", "Au 1.477 7.547 12.995", "Au 2.896 4.928 12.902", "Au 4.314 -2.480 12.988", "Au 5.721 4.930 12.944", "Au 7.161 -2.463 13.001"]}, "notes_on_the_results": {"doubts": ["For 19 of the structures r²SCAN's search found a state with moments on most atoms of an element, of up to 0.9 μB, and up to 1.3 meV an atom lower. The host isn't a magnet, so that was taken as the functional's error, and the state without spin is given."]}, "run_times": ["r²SCAN relaxation of the perfect crystal, in the DFT code (1 atoms): 12 s on 8 vCPUs (AMD EPYC).", "r²SCAN relaxation and single point of the perfect alloy, in the DFT code, 3 runs (72 atoms): 2,952 to 3,859 s each on 16 vCPUs (AMD EPYC, Intel Xeon).", "r²SCAN relaxation and single point of the alloy, slipped on one plane, in the DFT code, 18 runs (72 atoms): 2,279 to 8,966 s each on 16 vCPUs (AMD EPYC, AMD EPYC 9755, Intel Xeon).", "PBEsol search for the perfect crystal's volume, in the DFT code (1 atoms): 5 s on 8 vCPUs (AMD EPYC).", "PBEsol single points on r²SCAN's structures, in the DFT code, 7 runs (72 atoms): 394 to 723 s each on 16 vCPUs (AMD EPYC 9755, Intel Xeon 6975P-C).", "RPBE search for the perfect crystal's volume, in the DFT code (1 atoms): 5 s on 8 vCPUs (AMD EPYC).", "RPBE single points on r²SCAN's structures, in the DFT code, 7 runs (72 atoms): 466 to 774 s each on 16 vCPUs (AMD EPYC 9755, Intel Xeon, Intel Xeon 6975P-C, Intel Xeon Platinum 8488C)."]}